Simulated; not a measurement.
{"property": "core-level binding energies and their shifts (XPS)", "surface": "bare Pt(111)", "species": "O (oxygen atom), adsorbed whole. It is bonded to 3 Pt of the surface, in a hollow with no atom of the next layer beneath it.", "structure_from": "r²SCAN+rVV10 in our DFT code relaxed it, after a search with a learned potential. It's the lowest structure found in which the adsorbate stays whole, and its reactions, which may lead lower, weren't searched for. In that functional it lies at -4.21 eV from the clean slab and the free adsorbate.", "series": ["Core levels after adsorption of single atoms on bare Pt(111), changing the element", "Core levels after adsorption of OHx on bare Pt(111), changing the number of H", "Core levels after adsorption of O on the close-packed faces of bare metals, changing the metal"], "slab": "The slab was cut from the bulk crystal, with 4 atomic layers. The lowest 2 are held at the bulk's places. Here its cell has 64 Pt and O in all, on 1.07 nm², which makes 0.94 of the added species per nm².", "definition": "A binding energy is the energy that takes one electron out of that atom's core shell, with the other electrons relaxed and the nuclei held, as in the main line of an X-ray photoelectron spectrum (XPS). It counts from the Fermi level. For a shift from a gas, the clean face's work function is added. A shift is this line less the other, so that a positive one is a higher binding energy. Its initial-state part is the change in the depth of the shell's Kohn–Sham level without a hole, and its final-state part is the rest, which is negative where the hole is better screened. Satellites, multiplets and vibrations are left out.", "method": "Plane-wave PAW DFT in VASP 6.6.1, in r²SCAN, RPBE and PBEsol, all on that one structure, with a cutoff of 450 eV, real-space projectors, Gaussian smearing of 0.15 eV, a Γ-centred 3×3 mesh, and the Coulomb kernel cut off across the vacuum. The PAW files are Pt and O. Each energy is the difference of two self-consistent total energies, with and without the hole (ΔSCF). The hole is spherical and has no spin, and the rest of the core is frozen. The runs have no spin. The electron goes to the Fermi level. Our own classical correction, for a charge and its mirror image with the calculated dipole, takes out the repulsion of the hole's periodic images. Charges are Bader's, from critic2, and count the hole's own. They're only a rough guide to a shift, since a hole makes its atom's basin swell, and the border between two atoms of one element moves easily. So a species' gain of Bader electrons overstates what the hole draws from the slab, most of all where its atom is bonded to the surface. A bond here is a distance within about 0.4 Å of the sum of two covalent radii.", "scale": "The calculation gives only differences, so each functional is made to match one measured line of each element, which no shift depends on: O 1s at 539.9 eV in H2O gas (as given by Ozaki et al., 2016); Pt 4f7/2 at 71.07 eV from the Fermi level in platinum (as given by NIST Technical Note 1289).", "known_errors": "Our lab check was on faces of metals, clean and with atoms or small molecules. r²SCAN missed 19 measured shifts of the substrate's own top atoms by 0.07 eV on average, or 20% of their mean size (RPBE by 0.06 eV and PBEsol by 0.06 eV), and by 0.1 at most, and had the right sign in 15 of the 15 of 0.2 eV or more. It missed 34 binding energies by 0.20 eV on average, or 0.05% (RPBE by 0.26 eV and PBEsol by 0.27 eV), and by 0.7 at most. In a change of those from one species or surface to another it missed by 0.29 eV, or 23% of the changes' mean size. That met our own marks. On the molecules by which we chose the PAW files, r²SCAN's shifts differed on average from those of all-electron PySCF, whose whole core relaxes, by 0.03 eV for O (2%; 8 molecules; 0.05 eV in the final-state part alone) and 0.03 eV for Pt (2%; 3 molecules; 0.05 eV in the final-state part alone). In tests on Al, Cu or Ru, a line moved by 0.02 eV on average and 0.07 at most with the holes twice as far apart, at the same coverage (6 holes, in PBEsol); by 0.01 eV on average and 0.02 at most with a finer k-mesh (6 holes, in PBEsol); by 0.04 eV on average and 0.14 at most with a cutoff of 600 eV and exact projectors (6 holes, in r²SCAN). At the top of a tall species the holes' distance moved one by 0.11 eV. No thicker slab of a metal was tested. No shift of a surface species from a free molecule was checked against measurements, and such a one also has the error of the face's vacuum level. The lines are for this coverage, and include the field of the species in the other cells. In three PBEsol tests outside metals, a quarter of the coverage moved a line by 0.14 to 0.37 eV, or 14 to 27% of the species' change to the vacuum level. A line also depends on its structure: bonds 0.02 Å shorter moved one molecule's Hf 4f by 0.22 eV.", "substrate": {"about": "Its own lines are of a hole in a supercell of 64 atoms of the bulk crystal, at the slab's calculated lattice. The scales' crystals have lattices of their own, so even a pure metal's line can differ a little from the one that sets its scale.", "binding_energy_eV": {"Pt 4f7/2": {"r²SCAN": 71.06, "RPBE": 71.06, "PBEsol": 71.06}}, "clean_face's_work_function_eV": {"r²SCAN": 5.79, "RPBE": 5.53, "PBEsol": 5.84}, "work_function_with_the_species_in_r²SCAN_eV": 5.83}, "lines": [{"line": "O 1s", "atom": "O1", "which_is": "O, bonded to 3 Pt of the surface", "atoms_like_it_with_itself": 1, "bond_lengths_ang": {"surface Pt": [2.02, 2.03, 2.03]}, "height_over_the_clean_face's_outermost_heavy_atom_ang": 1.1, "binding_energy_eV": {"r²SCAN": 529.9, "RPBE": 530.06, "PBEsol": 530.28}, "shifts": [{"from": "free H2O's O bonded to 2 H", "eV": {"r²SCAN": -4.21, "RPBE": -4.31, "PBEsol": -3.78}, "initial-state_part_in_r²SCAN_eV": 2.65, "final-state_part_in_r²SCAN_eV": -6.86}], "in_r²SCAN": {"bader_charge_without_and_with_the_hole_e": [-0.71, -0.6], "species'_gain_of_bader_electrons_with_the_hole": 0.89, "correction_for_the_hole's_images_already_included_eV": 0.0}}, {"line": "Pt 4f7/2", "atom": "Pt2", "which_is": "surface Pt bonded to 9 Pt, and to O of the species", "atoms_like_it_with_itself": 3, "bond_lengths_ang": {"Pt": "2.71 to 2.97", "species O": [2.03]}, "height_over_the_clean_face's_outermost_heavy_atom_ang": 0.1, "binding_energy_eV": {"r²SCAN": 71.26, "RPBE": 71.21, "PBEsol": 71.2}, "shifts": [{"from": "the substrate's own line", "eV": {"r²SCAN": 0.2, "RPBE": 0.15, "PBEsol": 0.14}, "initial-state_part_in_r²SCAN_eV": 0.06, "final-state_part_in_r²SCAN_eV": 0.14}], "in_r²SCAN": {"bader_charge_without_and_with_the_hole_e": [0.2, 0.21], "correction_for_the_hole's_images_already_included_eV": 0.0}}], "agreement_of_the_functionals": {"shifts_whose_sign_they_agree_on": 2, "shifts_whose_sign_they_disagree_on": 0, "their_mean_span": "0.29 eV, or 13% of the shifts' mean size"}, "clean_face's_top_atoms'_binding_energies_in_r²SCAN_eV": ["Pt bonded to 9 Pt, 0.0 Å deep: 70.72", "Pt bonded to 12 Pt, 2.3 Å deep: 71.01"], "structure": {"about": "In Å, with z along the outward normal. The atoms with lines are numbered, and the rest of the species and the slab's nearest atoms follow.", "cell_ang": [[11.102, 0.0, 0.0], [-5.551, 9.615, 0.0], [0.0, 0.0, 18.0]], "atoms": ["O1 0.00 0.00 0.00", "Pt2 -1.49 0.86 -1.08", "Pt 0.00 -1.71 -1.08", "Pt 1.49 0.86 -1.08", "Pt -4.20 0.81 -1.13", "Pt -2.80 3.23 -1.13", "Pt -2.75 1.59 -3.38", "Pt -2.81 -1.62 -1.15", "Pt 0.00 3.25 -1.15", "Pt -1.38 -0.80 -3.40", "Pt 0.00 1.60 -3.40", "Pt 2.81 -1.62 -1.15"]}, "run_times": ["the ground state of a slab in VASP, in PBEsol and then RPBE and then r²SCAN (65 atoms): 1,001 s on 16 vCPUs (AMD EPYC).", "a core hole of a slab in VASP, in PBEsol and then RPBE and then r²SCAN, 2 runs (65 atoms): 967 to 1,043 s each on 16 vCPUs (AMD EPYC, Intel Xeon)."]}